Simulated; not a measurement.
{"property": "XPS core-level shifts at a defect", "host": "α-Al₂O₃", "formula": "Al2O3", "space_group": "R-3c", "defect": "La on a site of Al next to Si on a site of Al", "symbol": "La_Al–Si_Al(-1)", "charge": -1, "series": ["Core-level shifts of Si in α-Al₂O₃", "Core-level shifts of the host's atoms around a guest on a site of Al next to Si on a site of Al in α-Al₂O₃"], "method": "Every value is calculated by DFT, and not measured, in the plane-wave PAW program VASP 6.6.1. The cell has 190 sites, on a lattice from r²SCAN in our DFT code, with one mean-value k-point, a cutoff of 410 eV and the PAW files Al_GW, La, O and Si_GW. The start is the lowest state of this charge in an earlier search of many sites, shapes and spins, in r²SCAN and HSE06. Its relaxation is in the meta-GGA r²SCAN, as a closed shell. That state's bonds, charges and core levels are used to choose at most three atoms, within 5.5 Å of the defect. On that structure, r²SCAN, the screened hybrid HSE06 and the GGA PBEsol give each one's binding energy as the difference of two total energies (ΔSCF), without and with a whole core hole. Its electron leaves the cell, the valence electrons relax, and the atoms and the other core electrons are held. The hole has no spin, and there is no spin–orbit coupling. Such an energy holds a constant of the PAW file, so only its shift is given, from a reference in the same supercell. Our own code aligns each cell with the perfect one by its far atoms' core levels, and takes out the potential of a charged defect's images, as Kumagai and Oba's point charges (Phys. Rev. B 89, 195205) in the crystal's calculated static permittivity. Bader charges are from critic2, with the smooth valence density summed in the whole density's basins, so they can differ from all-electron ones. The warm-ups start from neutral atoms' density, which in a charged cell draws a harmless warning from VASP's mixer (BRMIX).", "definitions": "A positive shift is to a higher binding energy. It's that between two peaks of one sample, with one Fermi level, in the limit of few defects. A defect that moves the Fermi level also moves all the peaks together, which isn't counted. A charged defect's own potential is counted, with no screening by free carriers or by a nearby defect of the other sign. The initial-state part is from the Kohn–Sham core level in the ground state, and the screening part is the rest, which is negative where the electrons screen the hole better than at the reference. The final state is the one that an SCF with a closed shell reached, and there are no satellites, widths or intensities. Few atoms lie beside a dilute defect, so a shift doesn't show that its peak could be seen. A small v is a vacancy.", "lab_check": "This method missed its lab check, whose mark was a mean miss of 25%. On 36 shifts of a host's atom with one or two known bonds changed, r²SCAN's mean miss was 0.63 eV, or 56% of the measured shifts' mean size (59% in HSE06 and 52% in PBEsol). Of the 34 that were measured at 0.3 eV or more, it gave 33 the right sign and 1 almost no shift, but it gave the smaller shift of Si–H in silicon the wrong sign. All are lines of O, C, Si, Ge or As, so no metal's line was checked, and none was measured at a lone defect in a bulk crystal. They are of the same bond at a surface, at an interface or in a film, where its strain, screening and charge differ. Our shift was too large in 13 of the 14 where our defect was charged (mostly O–H), and too small in 15 of the 22 where it was neutral. On 6 shifts between two forms of a guest, mostly in heavily doped or implanted samples, r²SCAN's mean miss was 2.55 eV (89%), with every sign right. Most of that miss is from two shifts in SiO₂ between forms of opposite charge, which it made about 2.5 times too large.", "known_error": "In our tests in r²SCAN, a cell about twice as large moved 35 shifts at 16 charged defects by a mean 0.02 eV (1.5% of their mean size) and at most 0.08, and 12 shifts at 6 neutral ones by a mean 0.04 eV (6%) and at most 0.15, at a deep defect in silicon. A cutoff of 600 eV with harder PAW files for the light elements moved 20 shifts by a mean 0.01 eV (0.7%). Like atoms' core levels in the perfect cells differ by up to 0.04 eV, and mostly by under 0.01, so a shift of under 0.1 eV means little. Searching 61 defects again, with three times the random moves, found a lower state at 7 of their 183 stable charges (4%).", "notes": ["La's own line isn't given, as charge that falls into its 4f shell splits that line.", "In our tests on a few gas molecules, the frozen core of this PAW file for Si made Si 2p shifts about 10% larger than all-electron ΔSCF's in PySCF with bonds to F or Cl, and about 20% with bonds to O.", "In our tests on a few gas molecules, the frozen core of this PAW file for Al put two Al 2p shifts a mean 0.15 eV (12%) off all-electron ΔSCF's in PySCF."], "lines": [{"line": "Si 2p", "atom": "Si2", "which": "the defect's own Si", "neighbours_in_r²SCAN": "3 O at 1.69 to 1.72 Å", "Bader_charge_in_r²SCAN_e": 1.75, "against": "the line of Si_Al(+1) in the same crystal", "shift_eV": {"r²SCAN": -3.63, "HSE06": -3.55, "PBEsol": -3.33}, "agreement_between_methods": "The three methods agree on the sign. They span 0.30 eV, or 9% of their mean size.", "parts_in_r²SCAN_eV": {"initial_state": -3.55, "screening": -0.08}, "alignment_and_images_included_in_r²SCAN_eV": -0.51, "reference_sites_in_r²SCAN": [{"neighbours": "6 O at 1.76 to 1.87 Å", "Bader_charge_e": 3.21}]}, {"line": "O 1s", "atom": "O3", "which": "the O whose bonds the defect changes most, or one of several such, which is on or near a site of its own, 1.7 Å from the nearest part of the defect", "neighbours_in_r²SCAN": "1 Si at 1.69 Å, 2 Al at 1.87 to 2.01 Å and 1 La at 2.42 Å", "Bader_charge_in_r²SCAN_e": -1.65, "against": "the line of O in the perfect crystal", "shift_eV": {"r²SCAN": -0.02, "HSE06": 0.01, "PBEsol": -0.05}, "agreement_between_methods": "The three methods agree that it's within 0.1 eV of zero. They span 0.06 eV.", "parts_in_r²SCAN_eV": {"initial_state": 0.26, "screening": -0.28}, "alignment_and_images_included_in_r²SCAN_eV": -0.15, "reference_sites_in_r²SCAN": [{"neighbours": "4 Al at 1.86 to 1.97 Å", "Bader_charge_e": -1.67}]}, {"line": "Al 2p", "atom": "Al11", "which": "the Al whose bonds the defect changes most, or one of several such, which is on or near a site of its own, 2.3 Å from the nearest part of the defect", "neighbours_in_r²SCAN": "6 O at 2.00 to 2.04 Å and 1 Si at 2.30 Å", "Bader_charge_in_r²SCAN_e": 2.46, "against": "the line of Al in the perfect crystal", "shift_eV": {"r²SCAN": -0.94, "HSE06": -0.88, "PBEsol": -0.88}, "agreement_between_methods": "The three methods agree on the sign. They span 0.06 eV, or 7% of their mean size.", "parts_in_r²SCAN_eV": {"initial_state": -0.54, "screening": -0.4}, "alignment_and_images_included_in_r²SCAN_eV": -0.13, "reference_sites_in_r²SCAN": [{"neighbours": "6 O at 1.86 to 1.97 Å", "Bader_charge_e": 2.51}]}], "structure_in_r²SCAN": {"shape": "One La lies 0.52 Å from a 6-fold site of Al, with 10 O at 2.07 to 3.04 Å. One Si lies between the sites, with 3 O at 1.69 to 1.72 Å. A 6-fold site of Al is empty, 2.72 Å from the La and 1.45 Å from the Si. Those two atoms are 3.53 Å apart.", "largest_force_eV_per_Å": 0.03, "triplet_above_the_closed_shell_at_this_structure_and_k_point_eV": 3.99, "nearest_and_most_shifted_atoms": {"columns": "atom, x, y and z (Å from the defect's middle), Bader charge (e), and initial-state shift (eV; Al 2p, O 1s and Si 2p) from its own site in the perfect crystal, or for one of the defect's own atoms from its reference", "rows": ["La1 1.488 0.841 1.126 +2.07 –", "Si2 -0.755 -0.427 -1.290 +1.75 -3.55", "O3 0.085 0.967 -0.841 -1.65 +0.26", "O4 -2.362 -0.335 -0.707 -1.69 +0.59", "O5 0.003 -1.872 -0.731 -1.69 +0.54", "O6 0.531 -0.926 1.605 -1.51 -1.89", "O7 -1.445 0.918 1.598 -1.64 -1.17", "O8 0.698 2.825 1.520 -1.59 -0.82", "O9 -1.647 -1.802 1.619 -1.64 -1.77", "O10 3.664 0.848 1.514 -1.60 -0.77", "Al11 -0.728 -0.425 -3.594 +2.46 -0.54", "O12 2.486 -0.340 -0.778 -1.62 -0.70", "O13 -1.768 -2.051 -2.943 -1.68 -0.81", "O14 -1.606 1.294 -2.942 -1.68 -0.75", "O15 1.169 -0.497 -2.936 -1.68 -0.75", "Al16 -0.843 -0.529 2.697 +2.51 -1.03", "Al17 1.654 -1.948 2.423 +2.50 -0.82", "Al18 -3.206 -1.816 2.371 +2.50 -0.87", "O19 0.173 -1.843 3.779 -1.67 -0.81"]}, "references": {"Si_Al(+1)": "One Si lies on a 6-fold site of Al, with 6 O at 1.76 to 1.87 Å."}, "primitive_cell_Å": ["-4.7596 0.0000 0.0000", "2.3798 -4.1219 0.0000", "-2.3798 1.3740 4.3321"], "supercell_matrix": [[-2, -3, -1], [0, 2, -1], [3, 0, -1]], "nearest_image_Å": 12.7}, "run_times": ["r²SCAN relaxation in VASP, with core levels and a triplet's single point, 2 runs (190 atoms): 410 to 981 s each on 16 vCPUs (AMD EPYC).", "r²SCAN relaxation of the perfect cell in VASP, with core levels and Bader charges (190 atoms): 284 s on 16 vCPUs (AMD EPYC).", "r²SCAN single point in VASP, and its Bader charges in critic2, 3 runs (190 atoms): 226 to 467 s each on 16 vCPUs (AMD EPYC).", "r²SCAN single points without a core hole and with each, in VASP, from a semilocal warm-up, 4 runs (190 atoms): 301 to 812 s each on 16 vCPUs (AMD EPYC, Intel Xeon).", "HSE06 single point without a core hole, in VASP, from a semilocal warm-up, 3 runs (190 atoms): 970 to 2,006 s each on 16 vCPUs (AMD EPYC).", "HSE06 single point with a core hole, in VASP, from a semilocal warm-up, 6 runs (190 atoms): 1,065 to 1,495 s each on 16 vCPUs (AMD EPYC, Intel Xeon).", "PBEsol single points without a core hole and with each, in VASP, from a semilocal warm-up, 4 runs (190 atoms): 177 to 396 s each on 16 vCPUs (AMD EPYC, Intel Xeon).", "PBEsol single point without a core hole, in VASP, from a semilocal warm-up (190 atoms): 63 s on 16 vCPUs (Intel Xeon)."]}